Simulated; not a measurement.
{"formula": "VCrFeSi", "space_group": "F-43m", "property": "magnetic ground state among collinear orders", "method": {"name": "r²SCAN", "program": "dft", "known_error": "On metals of V to Ni other than oxides and halides in our tests, it told rightly whether a magnet has a net moment or is an antiferromagnet in 82 of 96, made strong magnets' net moments 14% too large on average, and gave moments to 13 of 22 that have no magnetic order. Its competing phases and elements may have used any of our builds. Put on one zero, their energies agreed within 0.13 meV per atom in nine of ten, but about one magnetic run in fifty ended in another state."}, "notes": ["The moments are spins alone, and a site's is that within a sphere whose radius is about 0.4 of its atom's shortest bond.", "r²SCAN puts the magnetic metals Cr, Fe and Co too low in energy beside many of their compounds, so one that has been made can seem unstable, most of all where that element is among its competing phases.", "r²SCAN can give a metal moments that are too large, or that the real one lacks, and can choose the wrong order."], "caution": "Some of these results are doubtful; see the notes after them.", "values": {"magnetic_order": "ferrimagnetic", "kind_of_order_is_decided_in_this_method": true, "net_moment_μB_per_formula_unit": 1.0, "magnetisation_T": 0.26, "site_moments_μB": {"V": -0.67, "Cr": 1.07, "Fe": 0.64}, "spin_polarisation_at_fermi_level_percent": -100, "whole_band_gap_of_the_insulating_spin_eV": 0.54, "list_of_orders": [{"order": "the ground state's order (spins opposed in all of the Cr–V pairs at 2.45 Å and none of the Cr–Fe pairs at 2.83 Å)", "energy_meV_per_magnetic_atom": 0}, {"order": "spins opposed in 1/3 of the Cr–Fe pairs at 2.83 Å (no moment on V, 0.7 μB on Cr and 0.5 μB on Fe)", "energy_meV_per_magnetic_atom": 47}, {"order": "spins opposed in 3/4 of the Cr–V pairs at 2.45 Å and half of the Cr–Fe pairs at 2.83 Å (0.2 μB on V and 0.5 μB on Cr)", "energy_meV_per_magnetic_atom": 49}]}, "structure": {"cell": {"a": 5.663}, "sites": [["V", "4a", 0, 0, 0], ["Cr", "4c", 0.25, 0.25, 0.25], ["Fe", "4d", 0.75, 0.75, 0.75], ["Si", "4b", 0.5, 0.5, 0.5]], "relaxed_in": "r²SCAN", "starting_structure": "a calculated one from the Open Quantum Materials Database"}, "ground_state": {"method": "r²SCAN", "program": "dft", "energy_above_hull_meV_per_atom": 77}, "notes_on_the_results": {"notes": ["By their coarse meshes of k-points, the list's energies can be several meV off.", "The polarisation is averaged over about 0.1 eV, and is negative since it favours the minority spin.", "Spins are opposed in all of the Cr–V pairs at 2.45 Å and in all of the Fe–V pairs at 2.45 Å.", "This is the lowest state found from 16 collinear starts. The list's distances and energies, per V or Cr or Fe atom, are from rougher runs with fewer k-points, on the structure relaxed from parallel spins. Some spins of a parallel start turned over by themselves, so there is no relaxed parallel state to compare with. The list leaves out further states, from +52 up.", "It is a half-metal, with its gap in the majority spin."]}}